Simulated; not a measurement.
{"formula": "Cd4SeS3", "space_group": "Pmn2_1", "property": "piezoelectric response", "method": {"name": "r²SCAN+rVV10, from the Berry phases and stresses of strained cells, the Born charges and the vibrations at Γ, at 0 K, with the response to a field in r²SCAN", "program": "dft", "known_error": "In our tests of r²SCAN on three crystals like wurtzite, d₃₃ was 2 to 20% from the measured one, and a soft crystal's coefficients, or those whose electrons' and atoms' parts largely cancel, can be much further off."}, "notes": ["The coefficients are the independent ones of one domain, in Voigt's notation, with x along a and y in the plane of a and b. e is for a held strain, and d for a free crystal. Both change sign in the inverted crystal.", "The remaining notes are on the crystal's structure and ground state.", "The gap in r²SCAN+rVV10 is typically 20 to 30% too narrow, by our tests."], "values": {"largest_longitudinal_e_C_per_m2": 0.45, "largest_longitudinal_d_pC_per_N": 10.3, "largest_shear_d_pC_per_N": 15.5, "size_of_hydrostatic_d_pC_per_N": 0.4, "largest_longitudinal_g_mV_m_per_N": 114, "largest_thickness_coupling_k2_percent": 2.6, "largest_shear_thickness_coupling_k2_percent": 5.7, "largest_clamped_film_e31f_C_per_m2": 0.47, "largest_harvesting_figure_GPa": 2.6, "e_C_per_m2": {"e15": 0.2, "e24": 0.2, "e31": 0.24, "e32": 0.25, "e33": -0.45}, "d_pC_per_N": {"d15": 14.9, "d24": 15.1, "d31": 5.3, "d32": 5.4, "d33": -10.3}, "elastic_constants_GPa": {"C11": 82.1, "C12": 53.1, "C13": 46.1, "C22": 82.0, "C23": 46.2, "C33": 91.5, "C44": 13.3, "C55": 13.3, "C66": 14.4}}, "structure": {"cell": {"a": 8.371, "b": 7.25, "c": 6.812}, "sites": [["Cd", "2a", 0, 0.163, 0], ["Cd", "2a", 0, 0.8217, 0.4838], ["Cd", "4b", 0.2439, 0.6624, 0.9828], ["Se", "2a", 0, 0.1649, 0.6116], ["S", "2a", 0, 0.8295, 0.1113], ["S", "4b", 0.2491, 0.3342, 0.1104]], "relaxed_in": "r²SCAN+rVV10", "starting_structure": "a calculated one from the Alexandria database"}, "ground_state": {"method": "r²SCAN+rVV10", "program": "dft", "energy_above_hull_meV_per_atom": 2, "magnetic_order": "none"}, "notes_on_the_results": {"notes": ["The longitudinal e is largest in size along c, at −0.45 C/m². Of that, +0.67 comes from the electrons with the atoms held, and −1.12 from the atoms' shifts, to which the vibration at 245 cm⁻¹ (82% S and 13% Cd, by kinetic energy) gives −0.59.", "A plate's most nearly longitudinal thickness vibration has a coupling k² of up to 2.6%, with the plate's normal along c. Along it, the static permittivity with the cell held is 9.4, and the stiffness against stretching is 92 GPa. A shear thickness vibration's k² is up to 5.7%, with the normal along (x, y, z) = (0.00, 0.52, 0.85). Its motion is along (x, y, z) = (0.00, 0.89, −0.45), with an e of 0.30 C/m² in size and a stiffness at zero field of 18.5 GPa. The static permittivity along that normal is 9.2.", "In a film that its substrate holds in the plane, the transverse coefficient e₃₁,f, which is the charge on its faces for a stretch in the plane, is up to 0.47 C/m² in size, with the film's normal along c. With that normal, e₃₁,f is +0.47 C/m² for any stretch in the plane. Of the +0.47, −0.66 comes from the electrons with the atoms held, and +1.13 from the atoms' shifts, to which the vibration at 245 cm⁻¹ (82% S and 13% Cd, by kinetic energy) gives +0.63. The harvesting figure e₃₁,f²/ε is up to 2.6 GPa, with the normal along c, where the film's relative permittivity is 9.6.", "In size, the largest longitudinal d is 10.3 pC/N, along c. The largest voltage coefficient g of a plate with electrodes on its faces, which is d over the free crystal's permittivity, both along its normal, is 114 mV m/N, along c. The largest shear coefficient of any cut is 15.5 pC/N in size, with the field along (x, y, z) = (0.00, 0.50, 0.87), and the shear in a plane that contains the field. The hydrostatic coefficient, which is the polarisation that an equal pressure on all sides gives, is 0.4 pC/N in size. For a field along the polar axis, in whichever sense gives the larger result, the least of the three principal strain coefficients is −5.4 pC/N."]}, "run_times": {"this_property": ["r²SCAN+rVV10 finite-difference Γ-point phonons with their ground state (16 atoms, 72 k-points): 4.0 min on 16 vCPUs (AMD EPYC).", "r²SCAN DFPT permittivity and Born charges with their ground state (16 atoms, 72 k-points, further k-points of its own for the field's response): 4.4 min on 16 vCPUs (Intel Xeon).", "r²SCAN+rVV10 single point with Berry-phase polarisation, 6 runs (16 atoms, 100 k-points): 31 to 98 s each on 4 vCPUs, summing to 6.4 min.", "r²SCAN+rVV10 single point with Berry-phase polarisation (16 atoms, 100 k-points): 13 s on 16 vCPUs (AMD EPYC 9R45).", "Together these used 2.7 vCPU-hours."]}}